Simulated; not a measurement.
{"formula": "CaMgOS", "space_group": "Pca2_1", "property": "band gap under pressure", "method": {"name": "r²SCAN, from cells of slightly less and more volume with the shape and atoms relaxed, at 0 K", "program": "dft", "known_error": "In our tests of r²SCAN on nine mostly stiff crystals without moments, the gap's dE/d ln V was on average 1.0 eV from the measured one and its dE/dP 7 meV per GPa, though a soft crystal's error per GPa can be many times that."}, "notes": ["The remaining notes are on the crystal's structure and ground state.", "The gap in r²SCAN is typically 20 to 30% too narrow, by our tests."], "values": {"gap_slope_with_pressure_meV_per_GPa": -23.4, "gap_slope_with_log_volume_eV": 1.77, "least_direct_gap_slope_with_log_volume_eV": 2.06, "hydrostatic_bulk_modulus_GPa": 75.4}, "structure": {"cell": {"a": 5.846, "b": 8.811, "c": 5.599}, "sites": [["Ca", "4a", 0.0004, 0.1668, 0], ["Mg", "4a", 0.1056, 0.5715, 0.0943], ["O", "4a", 0.0899, 0.5799, 0.4477], ["S", "4a", 0.0087, 0.1601, 0.4996]], "relaxed_in": "r²SCAN", "starting_structure": "a calculated one from the Open Quantum Materials Database"}, "ground_state": {"method": "r²SCAN", "program": "dft", "energy_above_hull_meV_per_atom": 128, "band_gap_eV": 3.45, "magnetic_order": "none"}, "notes_on_the_results": {"notes": ["With 2% less and more volume (steps of 0.02 in ln V), and the shape and atoms relaxed, the pressure changes by +1.57 and −1.44 GPa, which is a bulk modulus of 75.4 GPa. Each 1% of volume changes a by 0.42%, b by 0.30% and c by 0.27%.", "The r²SCAN gap changes by −37 meV when squeezed and by +34 meV when stretched, so dE/d ln V is 1.77 eV and dE/dP is −23.4 meV per GPa.", "The least direct gap changes by −42 meV when squeezed and by +40 meV when stretched, so its dE/d ln V is 2.06 eV and its dE/dP is −27.3 meV per GPa."]}, "run_times": {"this_property": ["r²SCAN relaxation in a fixed cell, 6 runs (16 atoms, 150 k-points): from 12 s (3 steps) to 24 s (5 steps) on 16 vCPUs, summing to 98 s.", "r²SCAN single point with band energies, 3 runs (16 atoms, 36 k-points, bands at 48 k-points): 8 to 9 s each on 16 vCPUs (AMD EPYC), summing to 26 s.", "Together these used 33 vCPU-minutes."]}}